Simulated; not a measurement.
{"material": "Co₂Si on AlGaSb₂(110)", "family": "semiconductors under one contact", "design": {"semiconductor": "AlGaSb2", "face": "(110)", "contact": "Co2Si"}, "name": "Co₂Si on AlGaSb₂(110)", "semiconductor": "AlGaSb2", "semiconductor_face": "(110)", "contact": "Co2Si", "contact_structure": "Co₂Si type", "contact_space_group": "Pnma", "spin": "collinear, started from parallel moments", "terminating_element": null, "segregated_element": null, "method": "Periodic cells of alternating semiconductor and contact, each with two interfaces and its own orientation of the contact, which takes the strain. The learned potential PET-MAD chose each cell's endings and arrangement. Our DFT code then relaxed all but the semiconductor's middle in r²SCAN (PAW, 480 eV). A barrier joins r²SCAN's Fermi level to the bulk's HSE06 band edges through the electrostatic potential in that middle, with spin–orbit coupling in the valence edge. It and the interface energy are means of the cell's two interfaces. The interface energy is against the bulk semiconductor and the strained contact, whose strain energy is r²SCAN's, at the chemical potentials given, which are in the middle of any range that is left free, and against the pure element for any added atoms. What any stress in that crystal adds to their difference is taken out. The comparison with measurements doesn't test that strain energy. The interface energy with no reservoir has each cell at the potentials that favour it least, of those that the two crystals allow with the difference between the two mixed elements held as given. A relaxation has settled once its forces are under 0.12 eV/Å and the next step promises under 0.03 eV, or once they are under 0.35 eV/Å and two steps have gained under 0.03 eV.", "check_against_measurements": {"summary": "The calculated electron barriers were compared with 84 published values, for cleanly laid metals and a few silicides on 16 semiconductors, and their difference between two semiconductors under one contact was 0.42 eV off (root mean square), or 0.38 eV without two partly finished cases. Diamond, SiC, GaN and ZnO were then set aside, as their barriers had been 0.6 to 1.2 eV off in separate checks of changing the contact, and on the other eleven it was 0.30 eV off, against 0.58 eV for predicting none, with barriers that were 0.16 eV too low on average, and nearly 0.4 eV on ZnS, ZnTe and CdTe. The difference between two contacts on one III–V crystal was worse than predicting none, and so was that between two nitrides or other such compounds on Si or Ge. On Ge, counting a later comparison, six of the seven contacts that were calculated under 0.35 eV measure 0.49 to 0.60. The ordered alloys, InAs, GaSb, AlSb, AlP, BP, BAs, BeTe, CdSe, the polar faces of CdS, compound contacts on any of these but Si and Ge, hole barriers, interface energies and the effect of changing the face are unchecked.", "properties": {"electron barrier": {"bar": "missed, with an error in a change of 0.42 eV, against a bar of 0.40 and 1.50 for predicting no change, once two partly finished cases are counted", "least_change_taken_as_resolved": "0.45 eV"}}, "failed": {"a barrier's change between two contacts on one III–V crystal": "an error in a change of 0.22 eV, against a bar of 0.40 and 0.17 for predicting no change", "a barrier's change between two nitrides or other such compounds on Si or Ge": "an error in a change of 0.36 eV, against a bar of 0.40 and 0.26 for predicting no change"}}, "notes": ["with one cell, the barrier is that of the arrangement found, and another search could give a different one", "every interface is clean and at 0 K; the search lets the outer 3 to 4 Å of each crystal mix, which for a reactive metal can take up most or all of the contact, as that may be only 11 Å thick", "the search is short and can miss the lowest arrangement, and the barriers have no image lowering or band bending", "the k-mesh is shifted to leave out the zone's centre, so states at a band's very edge aren't sampled; a negative barrier means that the Fermi level lies in the band, and its size is rough", "VASP supplied the band edges' small steps from the k-mesh to the true extrema, and the spin–orbit shift", "the two mixed elements' chemical potentials differ as the energies of formation of AlSb and GaSb do, or as nearly as the contact allows", "AlGaSb₂ is an ordered crystal, which stands for the alloy with equal parts", "a parent compound's calculated gap is 0.2 to 0.4 eV too narrow, so this crystal's is probably narrower than the real alloy's"], "electron_barrier_eV": 0.22, "hole_barrier_eV": 0.63, "hse06_band_gap_eV": 0.85, "interface_energy_J_per_m2": 1.13, "interface_energy_with_no_reservoir_J_per_m2": 1.32, "values_are": "means over the cells", "cells_without_a_result": 0, "barrier_standard_error_eV": 0.14, "barrier_standard_error_is": "from the 0.14 eV by which such a contact's cells usually scatter", "chemical_potentials_against_the_elements_eV": {"Al": -0.3, "Ga": -0.23, "Sb": -0.23, "Co": -0.25, "Si": -0.5}, "cells": [{"contact_face": "(001)", "contact_strains_percent": [3.6, -4.0], "area_angstrom2": 53.6, "formula": "Al14Co55Ga12Sb26Si30", "electron_barrier_eV": 0.22, "hole_barrier_eV": 0.63, "interface_energy_J_per_m2": 1.13, "k_mesh": [4, 4, 1], "largest_force_eV_per_angstrom": 0.097, "relaxation_settled": true, "thickest_mixed_layer_angstrom": 0.0, "contact_atoms": 85, "contact_atoms_over_3.6_angstrom_from_the_semiconductors": 60, "structure_from_the_learned_potential": {"lattice_angstrom": [[0.0, 6.152, 0.0], [-8.716, 0.0, 0.0], [-4.077, 2.666, 44.498]], "species": ["Co", "Co", "Co", "Co", "Co", "Co", "Si", "Si", "Si", "Co", "Co", "Co", "Co", "Si", "Co", "Co", "Si", "Si", "Co", "Al", "Al", "Sb", "Sb", "Sb", "Sb", "Ga", "Ga", "Al", "Al", "Sb", "Sb", "Sb", "Sb", "Ga", "Ga", "Sb", "Al", "Sb", "Al", "Ga", "Sb", "Ga", "Sb", "Sb", "Al", "Sb", "Al", "Ga", "Sb", "Ga", "Sb", "Sb", "Al", "Sb", "Al", "Ga", "Sb", "Ga", "Sb", "Sb", "Al", "Sb", "Al", "Ga", "Ga", "Sb", "Sb", "Sb", "Sb", "Al", "Al", "Si", "Si", "Co", "Si", "Co", "Co", "Co", "Co", "Co", "Si", "Si", "Si", "Co", "Co", "Co", "Co", "Co", "Co", "Si", "Si", "Si", "Co", "Co", "Co", "Co", "Co", "Co", "Si", "Si", "Si", "Co", "Co", "Co", "Co", "Co", "Co", "Si", "Si", "Si", "Co", "Co", "Co", "Co", "Co", "Co", "Si", "Si", "Si", "Co", "Co", "Co", "Co", "Co", "Co", "Si", "Si", "Si", "Co", "Co", "Co", "Co", "Co", "Co", "Si", "Si", "Si"], "cartesian_positions_angstrom": [[-7.124, 5.849, -18.313], [-1.262, 3.849, -18.29], [-4.151, 1.824, -18.283], [-8.539, 1.726, -17.871], [-2.746, 5.884, -17.863], [-5.584, 3.884, -17.833], [-3.376, 3.775, -17.255], [-0.574, 5.828, -17.122], [-6.42, 1.952, -16.975], [-5.144, 0.096, -16.87], [-7.982, 3.942, -16.698], [-2.068, 1.978, -16.675], [-7.446, 0.179, -15.874], [-3.199, 0.298, -15.775], [-4.466, 2.49, -15.73], [-1.9, 4.497, -15.718], [-5.998, 4.446, -15.702], [-0.078, 2.013, -15.67], [-6.959, 2.655, -14.652], [-5.538, 0.708, -14.552], [-2.307, 2.387, -14.386], [-8.525, 4.684, -14.173], [-3.872, 4.471, -13.915], [-6.685, 1.753, -12.204], [-2.097, 1.452, -11.941], [-4.426, 0.154, -11.854], [-8.624, 6.106, -11.868], [-2.181, 3.11, -9.836], [-6.516, 3.076, -9.831], [-4.377, 4.641, -9.793], [-8.689, 4.582, -9.738], [-2.184, 1.561, -7.654], [-6.524, 1.54, -7.654], [-4.352, 6.167, -7.599], [-0.0, 0.03, -7.595], [-4.358, 4.62, -5.448], [-6.537, 3.076, -5.448], [0.0, 4.62, -5.448], [-2.179, 3.076, -5.448], [-4.358, 0.0, -3.269], [-6.537, 1.532, -3.269], [0.0, 0.0, -3.269], [-2.179, 1.532, -3.269], [-4.358, 4.62, -1.09], [-6.537, 3.076, -1.09], [0.0, 4.62, -1.09], [-2.179, 3.076, -1.09], [-4.358, 0.0, 1.09], [-6.537, 1.532, 1.09], [0.0, 0.0, 1.09], [-2.179, 1.532, 1.09], [-4.358, 4.62, 3.269], [-6.537, 3.076, 3.269], [0.0, 4.62, 3.269], [-2.179, 3.076, 3.269], [-4.358, 0.0, 5.448], [-6.537, 1.532, 5.448], [0.0, 0.0, 5.448], [-2.179, 1.532, 5.448], [-4.373, 4.585, 7.597], [-2.171, 3.094, 7.606], [-8.708, 4.602, 7.62], [-6.549, 3.059, 7.635], [-4.36, 0.045, 9.669], [-0.006, 0.04, 9.731], [-2.188, 1.558, 9.796], [-6.531, 1.561, 9.864], [-8.436, 4.577, 12.002], [-4.233, 4.998, 12.018], [-6.747, 2.423, 12.402], [-2.169, 2.029, 12.426], [-2.022, 4.675, 13.602], [-4.571, 2.575, 13.621], [-6.212, 4.564, 13.637], [-7.768, 0.561, 13.637], [-0.244, 2.566, 13.705], [-3.338, 0.477, 13.784], [-5.786, 0.947, 14.552], [-8.709, 4.981, 14.595], [-2.667, 2.826, 14.68], [-1.434, 0.967, 14.946], [-4.546, 5.278, 15.099], [-7.308, 3.191, 15.127], [-5.092, 3.169, 15.721], [-2.303, 5.153, 15.756], [-8.058, 1.104, 15.778], [-6.622, 5.188, 16.172], [-3.699, 1.085, 16.189], [-0.753, 3.128, 16.217], [-5.852, 1.072, 16.908], [-2.943, 3.112, 16.968], [-0.074, 5.178, 16.937], [-4.301, 5.003, 17.312], [-1.397, 0.908, 17.266], [-7.165, 2.938, 17.318], [-7.652, 0.527, 18.152], [-4.761, 2.587, 18.155], [-1.862, 4.65, 18.165], [-6.106, 4.49, 18.482], [-3.192, 0.386, 18.474], [-0.276, 2.413, 18.473], [-5.359, 0.368, 19.221], [-2.452, 2.419, 19.224], [-8.275, 4.464, 19.223], [-3.908, 4.463, 19.706], [-1.0, 0.364, 19.688], [-6.808, 2.41, 19.707], [-7.542, 0.365, 20.436], [-4.631, 2.416, 20.437], [-1.738, 4.477, 20.452], [-6.21, 4.644, 20.761], [-3.302, 0.537, 20.762], [-0.404, 2.592, 20.754], [-5.73, 0.89, 21.635], [-2.829, 2.938, 21.645], [-8.643, 4.995, 21.641], [-4.395, 5.159, 21.96], [-1.492, 1.051, 21.952], [-7.307, 3.114, 21.949], [-8.04, 1.072, 22.682], [-5.134, 3.118, 22.696], [-2.226, 5.162, 22.721], [-6.582, 5.172, 23.17], [-3.673, 1.063, 23.18], [-0.783, 3.115, 23.166], [-5.842, 1.056, 23.913], [-2.95, 3.114, 23.935], [-0.036, 5.14, 23.931], [-4.283, 4.996, 24.244], [-1.378, 0.872, 24.238], [-7.185, 2.96, 24.229], [-7.663, 0.559, 25.062], [-4.774, 2.585, 25.104], [-1.824, 4.604, 25.173], [-6.088, 4.477, 25.458], [-3.164, 0.33, 25.472], [-0.299, 2.45, 25.386]]}, "structure_relaxed_in_r2scan": {"lattice_angstrom": [[0.0, 6.152, 0.0], [-8.716, 0.0, 0.0], [-4.109, 2.711, 44.586]], "species": ["Co", "Co", "Co", "Co", "Co", "Co", "Si", "Si", "Si", "Co", "Co", "Co", "Co", "Si", "Co", "Co", "Si", "Si", "Co", "Al", "Al", "Sb", "Sb", "Sb", "Sb", "Ga", "Ga", "Al", "Al", "Sb", "Sb", "Sb", "Sb", "Ga", "Ga", "Sb", "Al", "Sb", "Al", "Ga", "Sb", "Ga", "Sb", "Sb", "Al", "Sb", "Al", "Ga", "Sb", "Ga", "Sb", "Sb", "Al", "Sb", "Al", "Ga", "Sb", "Ga", "Sb", "Sb", "Al", "Sb", "Al", "Ga", "Ga", "Sb", "Sb", "Sb", "Sb", "Al", "Al", "Si", "Si", "Co", "Si", "Co", "Co", "Co", "Co", "Co", "Si", "Si", "Si", "Co", "Co", "Co", "Co", "Co", "Co", "Si", "Si", "Si", "Co", "Co", "Co", "Co", "Co", "Co", "Si", "Si", "Si", "Co", "Co", "Co", "Co", "Co", "Co", "Si", "Si", "Si", "Co", "Co", "Co", "Co", "Co", "Co", "Si", "Si", "Si", "Co", "Co", "Co", "Co", "Co", "Co", "Si", "Si", "Si", "Co", "Co", "Co", "Co", "Co", "Co", "Si", "Si", "Si"], "cartesian_positions_angstrom": [[-7.142, 5.789, -18.337], [-1.223, 3.85, -18.329], [-4.115, 1.814, -18.3], [-8.532, 1.685, -17.894], [-2.734, 5.882, -17.889], [-5.562, 3.852, -17.869], [-3.345, 3.765, -17.284], [-0.58, 5.803, -17.125], [-6.444, 1.972, -16.932], [-5.161, 0.12, -16.949], [-7.988, 3.898, -16.702], [-2.033, 1.975, -16.701], [-7.45, 0.163, -15.904], [-3.249, 0.346, -15.788], [-4.449, 2.5, -15.746], [-1.98, 4.548, -15.68], [-6.001, 4.47, -15.733], [-0.062, 1.967, -15.638], [-6.942, 2.682, -14.634], [-5.534, 0.694, -14.604], [-2.289, 2.417, -14.407], [-8.561, 4.689, -14.196], [-3.95, 4.482, -13.856], [-6.674, 1.762, -12.182], [-2.113, 1.446, -11.952], [-4.453, 0.168, -11.821], [-8.614, 6.102, -11.895], [-2.175, 3.106, -9.851], [-6.521, 3.065, -9.812], [-4.379, 4.639, -9.768], [-8.69, 4.599, -9.739], [-2.187, 1.556, -7.65], [-6.53, 1.522, -7.632], [-4.351, 6.161, -7.598], [-0.009, 0.018, -7.604], [-4.358, 4.62, -5.448], [-6.537, 3.076, -5.448], [0.0, 4.62, -5.448], [-2.179, 3.076, -5.448], [-4.358, 0.0, -3.269], [-6.537, 1.532, -3.269], [0.0, 0.0, -3.269], [-2.179, 1.532, -3.269], [-4.358, 4.62, -1.09], [-6.537, 3.076, -1.09], [0.0, 4.62, -1.09], [-2.179, 3.076, -1.09], [-4.358, 0.0, 1.09], [-6.537, 1.532, 1.09], [0.0, 0.0, 1.09], [-2.179, 1.532, 1.09], [-4.358, 4.62, 3.269], [-6.537, 3.076, 3.269], [0.0, 4.62, 3.269], [-2.179, 3.076, 3.269], [-4.358, 0.0, 5.448], [-6.537, 1.532, 5.448], [0.0, 0.0, 5.448], [-2.179, 1.532, 5.448], [-4.362, 4.592, 7.583], [-2.158, 3.094, 7.616], [-8.699, 4.615, 7.609], [-6.542, 3.065, 7.64], [-4.343, 0.054, 9.65], [0.021, 0.051, 9.722], [-2.171, 1.556, 9.79], [-6.511, 1.565, 9.853], [-8.408, 4.596, 11.988], [-4.132, 4.938, 11.96], [-6.774, 2.433, 12.396], [-2.218, 2.086, 12.405], [-1.988, 4.658, 13.593], [-4.59, 2.541, 13.626], [-6.16, 4.534, 13.587], [-7.78, 0.566, 13.586], [-0.257, 2.566, 13.659], [-3.345, 0.471, 13.737], [-5.815, 0.943, 14.547], [-8.697, 4.988, 14.573], [-2.687, 2.833, 14.676], [-1.442, 0.966, 14.896], [-4.545, 5.285, 15.075], [-7.307, 3.176, 15.084], [-5.095, 3.161, 15.73], [-2.308, 5.16, 15.756], [-8.055, 1.087, 15.763], [-6.631, 5.168, 16.16], [-3.71, 1.072, 16.17], [-0.738, 3.136, 16.184], [-5.864, 1.07, 16.897], [-2.937, 3.104, 16.967], [-0.094, 5.203, 16.928], [-4.306, 5.0, 17.309], [-1.419, 0.928, 17.245], [-7.167, 2.937, 17.31], [-7.662, 0.541, 18.135], [-4.767, 2.59, 18.135], [-1.874, 4.664, 18.15], [-6.106, 4.476, 18.491], [-3.196, 0.384, 18.483], [-0.271, 2.406, 18.48], [-5.37, 0.372, 19.235], [-2.454, 2.424, 19.24], [-8.283, 4.468, 19.23], [-3.918, 4.466, 19.705], [-1.005, 0.374, 19.684], [-6.813, 2.416, 19.713], [-7.544, 0.364, 20.443], [-4.63, 2.41, 20.443], [-1.747, 4.481, 20.46], [-6.221, 4.656, 20.782], [-3.303, 0.54, 20.788], [-0.417, 2.607, 20.777], [-5.736, 0.893, 21.647], [-2.835, 2.94, 21.659], [-8.656, 5.003, 21.651], [-4.412, 5.177, 21.99], [-1.505, 1.067, 21.988], [-7.326, 3.137, 21.981], [-8.046, 1.083, 22.716], [-5.141, 3.125, 22.729], [-2.235, 5.165, 22.77], [-6.588, 5.184, 23.196], [-3.68, 1.074, 23.212], [-0.794, 3.121, 23.188], [-5.858, 1.079, 23.935], [-2.965, 3.129, 23.97], [-0.05, 5.162, 23.955], [-4.281, 4.994, 24.297], [-1.383, 0.869, 24.297], [-7.194, 2.972, 24.283], [-7.667, 0.579, 25.099], [-4.8, 2.608, 25.142], [-1.802, 4.578, 25.248], [-6.089, 4.501, 25.508], [-3.145, 0.287, 25.534], [-0.315, 2.462, 25.426]]}}], "notes_on_the_results": {"notes": ["the search could add or remove atoms at the chemical potentials given, as if from a reservoir, and the interface energy includes what that gained; had the two crystals been their only source, with pure elements left over or the alloy's proportions shifted, the same cells would give 1.32 J/m², or less if those elements reacted in turn", "the learned potential has no spin; in r²SCAN the moments were started parallel, and some may have turned over; no other start was tried, though another order may lie lower, and the real crystal may be antiferromagnetic or nonmagnetic"]}, "run_times": ["structure search with the learned potential PET-MAD (137 atoms): 641 s on 16 vCPUs (Intel Xeon).", "r²SCAN relaxation in our DFT code (137 atoms): 430 s on 16 vCPUs (Intel Xeon).", "r²SCAN single point in our DFT code (137 atoms): 2,234 s on 60 vCPUs (Intel Xeon).", "r²SCAN relaxation of the bulk contact, strained and unstrained, in our DFT code (12 atoms): 728 s on 4 vCPUs (Intel Xeon)."]}